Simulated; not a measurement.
{"formula": "TeO2", "space_group": "Fdd2", "property": "point defect", "of": {"defect": "interstitial H"}, "method": {"name": "r²SCAN supercell at one k-point, searched from several starting structures in PBEsol, corrected for its size, and set against HSE06's band edges", "program": "VASP 6.6.1, with our DFT code for the band edges and the permittivity, and pydefect 0.10.1 for the correction"}, "notes": ["Charges from +1 to −1 were calculated, in a supercell of 54 atoms whose images lie 10.0 Å apart. There, at one mean-value k-point, away from Γ, VASP relaxed nine defect structures with PBEsol, and then, with r²SCAN, the best at each charge that the defect held. A relaxation stops, often at its first step in the second functional, once it is predicted to gain under 4 meV more in the first or 8 meV in the second, and that gain is counted. One that runs out of steps may have up to 50 meV left. The size correction (after Kumagai and Oba) uses a static permittivity of 5 to 28 by axis.", "The remaining notes are on the crystal's structure and ground state.", "The gap in r²SCAN is typically 20 to 30% too narrow, by our tests."], "caution": "Some of these results are doubtful; see the notes after them.", "values": {"host_band_gap_eV": 4.4, "stable_charges": [1, -1], "transition_levels": [{"charges": "+1/-1", "above_valence_band_eV": 3.02, "below_conduction_band_eV": 1.39}], "formation_energy_with_fermi_level_at_valence_band_top_eV": {"+1": -1.59, "0": 1.76, "-1": 4.44}, "formation_energy_with_fermi_level_in_mid_gap_eV": 0.61, "growth_for_these_energies": {"favours_the_defect": "most", "chemical_potentials_from_elements_at_0_K_eV": {"H": -0.79}, "in_equilibrium_with": ["elemental Te", "solid H₂O from the Materials Project"]}, "capture_of_a_carrier": {"charge_before": -1, "captures": "hole", "zero_phonon_line_eV": 2.68, "relaxation_energy_eV": 1.02, "mean_phonon_energy_meV": 44, "huang_rhys_factor": null, "classical_barrier_to_nonradiative_capture_eV": 0.68, "emission_peak_if_radiative_eV": 1.66, "emission_width_at_300_K_eV": 0.6}}, "structure": {"cell": {"a": 8.207, "b": 10.389, "c": 4.496}, "sites": [["Te", "8a", 0, 0, 0], ["O", "16b", 0.1015, 0.1879, 0.9641]], "relaxed_in": "r²SCAN", "starting_structure": "a calculated one from the Alexandria database"}, "ground_state": {"method": "r²SCAN", "program": "our DFT code", "energy_above_hull_meV_per_atom": 15, "magnetic_order": "none"}, "notes_on_the_results": {"notes": ["Aligned by the mean electrostatic potential, HSE06's valence-band top lies 0.55 eV below r²SCAN's, and its conduction-band bottom 0.31 eV above r²SCAN's, whose gap is 3.54 eV with the supercell's settings. These values leave out spin–orbit coupling, which narrows the ground state's gap by 0.04 eV. Unless it is said below, a deep level stays put while those edges move, so its depth changes by that edge's shift.", "The level (+1/−1) takes more than one electron at once (negative U), and there the charge 0 lies 0.34 eV higher.", "At a charge of +1, it has 1 O at 0.99 Å. At a charge of −1, it has 1 O at 1.01 Å, and one O atom has moved 1.5 Å off its site.", "From H₂ gas at 1000 K and 1 bar, whatever else that would form, H⁺ costs −1.67 eV with the Fermi level at the valence-band top.", "At a charge of −1 the defect can capture a hole from the valence-band top, which frees 2.68 eV. The atoms then move, by 7.2 amu^½ Å in mass-weighted distance, and give 1.02 eV to phonons, so the emission peaks at 1.66 eV. Of that relaxation, 0.26 eV is the correction for the cell's size, mostly for the ions' polarisation beyond it. The motion and its forces are only those within the cell. By the forces that set off that motion, the phonons' mean energy is 44 meV, and so the Huang–Rhys factor is 23. That makes the band 0.50 eV wide at half its height in the cold, and 0.60 eV at 300 K. The two states' parabolas cross 0.68 eV up, which is the classical barrier to capture without light. Any error in HSE06's gap passes into these energies. This capture is at the level (0/−1), 2.68 eV above the valence-band top and 1.72 eV below the conduction-band bottom. That isn't among the levels above, since the state at a charge of 0 misses being stable by 0.34 eV where it comes nearest. In that state, with one unpaired electron and 64% of the atoms' spin on one Te, it has 1 O at 1.02 Å. Stiff modes rule the phonons' mean energy, and far softer ones the atoms' motion, so that Huang–Rhys factor can't be trusted. The hole is taken from its band's edge, though by this method it first traps itself in this crystal, by 0.46 eV, which would lower the zero-phonon line by as much. In our tests in GaN, this method's emission peaks were 0.15 to 0.9 eV too low.", "In r²SCAN the lowest state at a charge of −1 came from the proton's own structure, and lies 0.22 eV below the best from the other starting structures. From +1 to that state the H stays bonded to O, and one Te–O bond lengthens from 1.96 to 3.17 Å.", "H is bonded at −1 as it is at +1, so it isn't a hydride there, and the two electrons are on the host.", "H₂ and O₂ are taken as no richer than at 1000 K and 1 bar, and all else is at 0 K. Steam and hydrogen's other gaseous compounds are counted only as solids at 0 K, so in a crystal that hydrogen reduces easily the true formation energy is higher. With the Fermi level less than 1.59 eV above the valence-band top its energy is below zero, so it would form until it had pushed the Fermi level back.", "Only the nearest neighbours are listed, so longer bonds may be left out. HSE06 often makes so wide a gap too narrow, by a few tenths of an eV or, in the widest, by over 2 eV, so levels may lie further from one edge or both than is given, and one just inside the true gap may be missed. The edges' error also passes into the formation energies of charged states, and of those with a shallow or localised carrier.", "The remaining notes are on the crystal's structure and ground state.", "The crystal lies 15 meV per atom above another structure of this formula, a measured one (COD 1520934) in space group P2_12_12_1.", "Another structure of this formula, a measured one (COD 1530871) in space group P4_32_12, lies 14 meV per atom below the crystal."], "on_the_method": {"known_error": "This sort of defect wasn't checked systematically, but donors' levels deeper than 0.1 eV were 0.4 eV from measured ones on average, and anion vacancies' 0.6 eV; formation energies were 0.5 eV off for Schottky and Frenkel pairs, nearly all in halides, and a like calculation of neutral oxygen vacancies was 0.8 eV off."}}, "run_times": {"this_property": ["Our DFT code, r²SCAN single point (6 atoms, 5×5×5 k-mesh): 5 s on 4 vCPUs (AMD EPYC).", "Our DFT code, HSE06 single point with band energies (6 atoms, 75 k-points, bands at 3 k-points): 23 s on 16 vCPUs (AMD EPYC).", "Our DFT code, r²SCAN single point with band energies (6 atoms, 7×7×7 k-mesh, bands at 4 k-points): 8 s on 4 vCPUs (AMD EPYC).", "Our DFT code, r²SCAN DFPT Γ-point phonons, permittivity and Born charges with their ground state (6 atoms, 5×5×5 k-mesh, further k-points of its own for the field's response): 11 s on 16 vCPUs (AMD EPYC).", "pydefect, finite-size charge corrections, 11 runs: 2 to 3 s each on 4 vCPUs (AMD EPYC), summing to 23 s.", "Its runs, timed or not, include those on the perfect crystal, and any on an element, but not those behind its hull of competing phases."]}}